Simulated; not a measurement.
{"material": "amorphous SiO₂/largely crystalline HfO₂ with an oxide layer of 50% Al and 50% Tc", "family": "dipole layers between amorphous silica and largely crystalline hafnia", "design": {"dopant": "Tc", "codopant": "Al", "share": 50}, "added_cations_1e14_per_cm2": {"Al": 3.63, "Tc": 3.63}, "method": "Learned potentials made this structure. NEP89 quenched the two films, and PET-MAD relaxed them, and then, with every mass set to 25 u, melted the middle of the stack at 5000 K, held it at 3200 K for 4.5 ps, cooled it to 1400 K in 9 ps and then to 100 K, and relaxed it. r²SCAN at 500 eV (PAW, Γ point, dipole correction) then relaxed it for up to 12 steps, towards 0.12 eV/Å. Atoms tagged 0 stayed where the potentials put them, and those tagged 2 moved as one body. The undoped stacks' and crystalline oxides' values were calculated beforehand in the DFT code, with the same PAW files. A threshold shift is the vacuum step of a blank, which is the same stack with a layer of HfO₂, less this stack's. In trials with Tc alone, no chain of bonds joined the silica to the hafnia in 8 of 11 cells. The shift of such a cell is that of two separate faces with the oxide between them, and not of a bonded gate stack.", "check_against_measurements": "This method missed its check: for six elements, differences between mean shifts were 0.32 V off, where 0.25 was allowed and predicting no change gives 0.44. That supports a large change's direction, and not its size. The other quantities are unchecked. Measured with Al alone, in other stacks: +40 mV for each 10¹⁴/cm² (Suarez-Segovia et al., IEEE Electron Device Letters), and +0.12 V for 0.56 nm of its oxide (Zheng et al., IEEE Transactions on Electron Devices, 2022). No measured shift was compared for Tc.", "limits": "There is no silicon channel, gate metal or fixed charge, and the layer was put at the interface by hand. The potentials have no explicit long-range electrostatics. PET-MAD's energies favour large dipoles more than r²SCAN's do, so it probably exaggerates differences between layers. The slab's free faces can set its gap. The melt's height is fixed by an assumed volume for each oxide, which the added thickness mostly repeats.", "note": "This is one small glass. Its step scatters from glass to glass by 0.6 to 1.2 V, depending on the layer, so only the mean of many is a prediction. A state's shares are as the DFT code divides it among the atoms, and another division would give other shares.", "zero_of_the_shifts": "The blank only adds HfO₂ to HfO₂, which should shift nothing, yet its vacuum step lies 0.26 ± 0.05 V from that of the stack with no layer, for an unknown cause. So the zero of these shifts is unsure by about that much, and those from the blank were mostly more negative than the measured ones.", "r2SCAN": {"vacuum_step_hafnia_less_silica_eV": -1.333, "slab_gap_eV": 1.167, "highest_filled_state_shares": {"O": 0.95, "Si": 0.0, "Hf": 0.05, "Tc": 0.0, "Al": 0.0}, "lowest_empty_state_shares": {"O": 0.44, "Si": 0.0, "Hf": 0.01, "Tc": 0.52, "Al": 0.03}, "threshold_shift_V": -0.362, "largest_force_left_eV_per_angstrom": 0.107, "dopants": {"Al": {"effective_coordination_number": 3.97, "oxygen_bond_angstrom": 1.77, "share_of_its_oxygens_on_Si": 0.0, "share_of_its_oxygens_on_Hf": 0.64}, "Tc": {"effective_coordination_number": 3.94, "oxygen_bond_angstrom": 1.723, "share_of_its_oxygens_on_Si": 0.0, "share_of_its_oxygens_on_Hf": 0.35}}, "Si_O_Si_bridges": 48, "oxygens_on_one_Si": 0, "O_O_bonds": 0}, "structure_from_the_learned_potentials": {"cell_angstrom": [10.5, 10.5, 31.0], "elements": "O O O O O Si Si O O O O O O O Si O O Si O O O Si Si Si Si O O Si O O O Si O Si O O O O O O O Si O O O Si O Si O O Si Si O O Si O Si O O Si Si O O O Si O Si O O Si O Si O O O O Hf Hf O Hf Hf O O O O O O O O Hf O O Hf Hf O Hf O Hf Hf O O O Hf O Hf Hf O Hf O Hf O O O O Hf O Hf Hf O Hf O Hf O Hf O O O O O O O O O O O O O O O Hf Hf Hf O O Tc O Al O Al O Tc O Tc O O O O O O O O O O O Al O Al O O O O Tc", "tags": "0001000011000001111000010111010011111001001001101011111011010011100111102112122122111112222121222111112112221121221212221112111222121122212121121111111111111111111111111111", "positions_angstrom": [[8.595, 2.858, 5.458], [7.49, 2.323, 7.769], [4.572, 2.184, 8.053], [4.352, 6.386, 12.331], [8.938, 7.068, 8.71], [7.246, 3.088, 6.36], [4.482, 1.883, 6.464], [7.182, 4.684, 6.642], [7.824, 3.026, 11.96], [4.915, 0.045, 9.592], [0.291, 10.341, 8.123], [3.583, 8.041, 6.006], [9.866, 8.601, 6.417], [5.073, 6.066, 6.571], [10.054, 2.414, 6.061], [9.98, 4.633, 11.802], [1.874, 5.551, 12.32], [4.885, 1.661, 9.526], [3.738, 2.166, 10.551], [5.875, 2.416, 5.78], [7.478, 7.368, 6.608], [3.532, 6.531, 6.61], [8.811, 2.454, 8.691], [4.487, 7.985, 12.041], [6.568, 6.095, 7.145], [8.801, 3.753, 9.613], [2.464, 10.073, 10.588], [3.901, 2.198, 12.171], [2.935, 6.519, 8.131], [3.406, 4.98, 10.239], [10.207, 0.818, 5.723], [3.209, 9.513, 6.594], [3.684, 3.746, 12.61], [10.146, 8.815, 11.915], [0.821, 9.707, 12.633], [2.854, 1.067, 12.749], [9.016, 1.152, 9.615], [2.65, 5.409, 5.797], [6.499, 6.269, 8.766], [6.299, 2.162, 10.124], [4.184, 0.282, 6.219], [2.167, 3.931, 6.338], [0.971, 5.704, 9.84], [8.343, 9.506, 8.235], [10.048, 2.59, 7.671], [7.672, 6.805, 9.764], [5.438, 1.833, 12.583], [9.527, 10.202, 9.133], [7.814, 5.682, 10.936], [0.786, 3.398, 5.634], [3.37, 5.158, 11.868], [2.349, 10.095, 12.212], [9.98, 9.382, 10.417], [4.274, 8.179, 10.427], [0.559, 5.79, 11.424], [2.064, 4.099, 7.972], [3.685, 9.498, 9.683], [3.332, 8.906, 12.74], [1.741, 9.798, 5.999], [8.56, 4.236, 11.128], [8.673, 8.107, 7.441], [3.147, 9.31, 8.196], [0.03, 7.259, 11.796], [5.92, 8.57, 12.562], [7.288, 9.123, 11.859], [3.262, 2.797, 5.933], [2.335, 5.307, 9.043], [7.34, 8.221, 10.49], [7.266, 0.246, 11.677], [6.775, 1.797, 11.643], [8.696, 8.871, 12.65], [0.245, 10.005, 6.533], [3.912, 2.748, 25.475], [5.014, 2.885, 21.905], [6.243, 0.948, 20.384], [1.471, 2.748, 25.536], [9.736, 1.888, 18.397], [2.62, 4.497, 25.11], [9.12, 7.997, 23.521], [0.879, 0.922, 21.118], [0.032, 6.246, 24.011], [9.161, 9.752, 25.471], [7.767, 9.028, 21.35], [4.598, 8.131, 20.005], [7.948, 5.566, 21.065], [4.976, 9.694, 21.975], [1.129, 1.266, 19.106], [9.16, 2.751, 25.474], [6.719, 2.749, 25.528], [2.619, 0.997, 25.109], [6.4, 0.999, 23.71], [6.294, 3.577, 19.096], [7.866, 4.498, 25.102], [9.481, 4.253, 21.131], [1.47, 9.745, 25.534], [0.033, 2.749, 24.005], [9.123, 1.005, 23.518], [2.953, 4.228, 21.611], [4.221, 0.977, 21.289], [4.212, 3.157, 17.589], [10.243, 6.59, 21.836], [10.468, 2.593, 21.951], [2.619, 7.996, 25.111], [9.481, 3.61, 19.258], [6.302, 4.43, 20.952], [5.281, 6.249, 24.001], [6.396, 4.499, 23.712], [7.867, 7.998, 25.103], [9.354, 0.894, 20.22], [5.827, 1.79, 18.481], [3.872, 0.999, 23.524], [1.784, 8.556, 17.205], [6.72, 6.25, 25.527], [3.913, 9.751, 25.481], [7.893, 0.891, 21.492], [3.871, 8.003, 23.524], [6.362, 7.58, 20.585], [7.869, 0.999, 25.101], [1.148, 0.998, 23.72], [0.035, 9.746, 24.004], [2.634, 6.333, 21.94], [3.342, 8.291, 21.449], [2.513, 2.245, 21.374], [5.282, 2.749, 24.002], [6.611, 8.55, 15.424], [1.827, 7.68, 19.955], [2.871, 0.595, 16.449], [1.146, 4.5, 23.724], [1.472, 6.246, 25.542], [3.915, 6.249, 25.478], [10.435, 9.682, 21.915], [6.72, 9.75, 25.529], [3.286, 6.17, 17.864], [2.535, 10.157, 21.267], [9.117, 4.505, 23.519], [3.868, 4.503, 23.521], [9.161, 6.248, 25.483], [6.202, 6.08, 19.296], [1.148, 7.993, 23.722], [4.798, 5.046, 18.263], [5.281, 9.75, 24.006], [2.684, 1.867, 17.862], [4.703, 9.033, 17.448], [6.397, 8.0, 23.712], [5.283, 7.931, 16.207], [0.602, 6.067, 18.056], [9.361, 8.243, 21.651], [1.115, 4.653, 20.688], [2.006, 7.25, 18.264], [7.934, 0.226, 14.893], [7.701, 1.548, 15.897], [9.42, 4.707, 16.287], [8.865, 8.571, 18.256], [1.403, 5.317, 15.483], [7.78, 1.448, 18.004], [4.126, 4.608, 20.13], [7.39, 2.899, 14.953], [5.63, 6.262, 16.556], [5.516, 6.266, 21.892], [7.175, 8.738, 18.599], [5.982, 1.236, 16.497], [1.09, 3.221, 17.359], [3.85, 8.246, 15.223], [9.439, 1.926, 16.359], [3.047, 9.399, 16.509], [9.018, 7.485, 16.99], [1.208, 6.378, 20.922], [7.788, 2.944, 21.484], [3.985, 1.09, 19.209], [9.571, 7.933, 19.734], [9.602, 10.04, 17.786], [0.5, 4.832, 16.799]]}, "structure_after_r2SCAN": {"cell_angstrom": [10.5, 10.5, 31.0], "elements": "O O O O O Si Si O O O O O O O Si O O Si O O O Si Si Si Si O O Si O O O Si O Si O O O O O O O Si O O O Si O Si O O Si Si O O Si O Si O O Si Si O O O Si O Si O O Si O Si O O O O Hf Hf O Hf Hf O O O O O O O O Hf O O Hf Hf O Hf O Hf Hf O O O Hf O Hf Hf O Hf O Hf O O O O Hf O Hf Hf O Hf O Hf O Hf O O O O O O O O O O O O O O O Hf Hf Hf O O Tc O Al O Al O Tc O Tc O O O O O O O O O O O Al O Al O O O O Tc", "tags": "0001000011000001111000010111010011111001001001101011111011010011100111102112122122111112222121222111112112221121221212221112111222121122212121121111111111111111111111111111", "positions_angstrom": [[8.595, 2.858, 5.458], [7.49, 2.323, 7.769], [4.572, 2.184, 8.053], [4.362, 6.365, 12.339], [8.938, 7.068, 8.71], [7.246, 3.088, 6.36], [4.482, 1.883, 6.464], [7.182, 4.684, 6.642], [7.826, 3.022, 11.956], [4.917, 0.034, 9.594], [0.291, 10.341, 8.123], [3.583, 8.041, 6.006], [9.866, 8.601, 6.417], [5.073, 6.066, 6.571], [10.054, 2.414, 6.061], [9.985, 4.631, 11.794], [1.875, 5.561, 12.308], [4.883, 1.651, 9.523], [3.737, 2.15, 10.551], [5.875, 2.416, 5.78], [7.478, 7.368, 6.608], [3.532, 6.531, 6.61], [8.811, 2.454, 8.691], [4.498, 7.967, 12.065], [6.568, 6.095, 7.145], [8.798, 3.754, 9.611], [2.483, 10.039, 10.617], [3.898, 2.185, 12.169], [2.935, 6.519, 8.131], [3.403, 4.972, 10.237], [10.207, 0.818, 5.723], [3.209, 9.513, 6.594], [3.664, 3.732, 12.606], [10.151, 8.814, 11.916], [0.834, 9.684, 12.642], [2.873, 1.043, 12.76], [9.015, 1.152, 9.614], [2.65, 5.409, 5.797], [6.499, 6.269, 8.766], [6.296, 2.157, 10.121], [4.184, 0.282, 6.219], [2.167, 3.931, 6.338], [0.97, 5.706, 9.833], [8.343, 9.506, 8.235], [10.048, 2.59, 7.671], [7.673, 6.804, 9.762], [5.442, 1.843, 12.577], [9.527, 10.202, 9.133], [7.819, 5.682, 10.933], [0.786, 3.398, 5.634], [3.37, 5.15, 11.865], [2.368, 10.065, 12.241], [9.978, 9.394, 10.424], [4.281, 8.172, 10.452], [0.559, 5.791, 11.414], [2.064, 4.099, 7.972], [3.691, 9.481, 9.688], [3.351, 8.879, 12.795], [1.741, 9.798, 5.999], [8.562, 4.236, 11.126], [8.673, 8.107, 7.441], [3.147, 9.31, 8.196], [0.024, 7.258, 11.774], [5.939, 8.548, 12.578], [7.292, 9.114, 11.858], [3.262, 2.797, 5.933], [2.335, 5.307, 9.043], [7.338, 8.218, 10.487], [7.258, 0.239, 11.683], [6.775, 1.793, 11.636], [8.699, 8.862, 12.646], [0.245, 10.005, 6.533], [4.503, 2.306, 25.78], [5.606, 2.445, 22.209], [6.846, 0.507, 20.713], [2.061, 2.305, 25.841], [10.324, 1.446, 18.678], [3.211, 4.055, 25.415], [9.711, 7.554, 23.826], [1.478, 0.485, 21.408], [0.622, 5.804, 24.316], [9.752, 9.31, 25.777], [8.364, 8.527, 21.63], [5.206, 7.686, 20.304], [8.551, 5.115, 21.331], [5.568, 9.25, 22.28], [1.725, 0.834, 19.399], [9.751, 2.309, 25.779], [7.31, 2.307, 25.834], [3.21, 0.554, 25.414], [6.99, 0.557, 24.016], [6.903, 3.126, 19.413], [8.457, 4.056, 25.408], [10.09, 3.812, 21.418], [2.061, 9.303, 25.839], [0.624, 2.306, 24.31], [9.713, 0.563, 23.823], [3.564, 3.788, 21.911], [4.818, 0.531, 21.599], [4.827, 2.688, 17.905], [10.847, 6.159, 22.125], [11.05, 2.143, 22.25], [3.21, 7.553, 25.416], [10.084, 3.157, 19.55], [6.904, 3.976, 21.257], [5.872, 5.807, 24.306], [6.986, 4.057, 24.017], [8.457, 7.556, 25.408], [9.94, 0.452, 20.508], [6.419, 1.337, 18.82], [4.463, 0.557, 23.829], [2.435, 8.048, 17.447], [7.31, 5.807, 25.832], [4.503, 9.309, 25.786], [8.513, 0.474, 21.809], [4.462, 7.561, 23.83], [6.971, 7.111, 20.865], [8.46, 0.557, 25.406], [1.739, 0.556, 24.025], [0.626, 9.304, 24.31], [3.235, 5.887, 22.24], [3.947, 7.849, 21.746], [3.107, 1.809, 21.67], [5.873, 2.306, 24.308], [7.339, 8.202, 15.749], [2.44, 7.23, 20.245], [3.427, 0.158, 16.738], [1.737, 4.057, 24.029], [2.063, 5.804, 25.847], [4.506, 5.807, 25.783], [11.011, 9.249, 22.22], [7.311, 9.307, 25.834], [3.854, 5.641, 18.188], [3.128, 9.712, 21.561], [9.708, 4.062, 23.824], [4.459, 4.06, 23.826], [9.752, 5.806, 25.788], [6.804, 5.636, 19.549], [1.738, 7.551, 24.028], [5.411, 4.583, 18.556], [5.872, 9.307, 24.311], [3.287, 1.418, 18.164], [5.303, 8.597, 17.692], [6.988, 7.558, 24.018], [5.924, 7.611, 16.399], [1.206, 5.62, 18.379], [9.96, 7.8, 21.955], [1.716, 4.21, 20.989], [2.641, 6.791, 18.561], [8.376, 0.193, 14.952], [8.206, 1.255, 16.238], [10.05, 4.282, 16.598], [9.509, 8.141, 18.529], [2.038, 4.913, 15.808], [8.361, 1.01, 18.312], [4.743, 4.163, 20.427], [7.799, 2.781, 15.666], [6.154, 5.946, 16.766], [6.123, 5.817, 22.187], [7.819, 8.273, 18.881], [6.547, 0.713, 16.842], [1.698, 2.786, 17.646], [4.517, 7.972, 15.379], [9.984, 1.518, 16.643], [3.618, 8.971, 16.717], [9.699, 7.057, 17.268], [1.817, 5.933, 21.22], [8.388, 2.502, 21.792], [4.567, 0.635, 19.521], [10.218, 7.536, 20.01], [10.223, 9.625, 18.07], [1.126, 4.409, 17.106]]}, "run_times": ["melt and quench of 2 cells with the learned potential PET-MAD, 64 runs (172 atoms): 3,551 to 6,414 s each on 4 vCPUs (AMD EPYC, Intel Xeon).", "r²SCAN relaxation, 128 runs (172 atoms): 168 to 1,793 s each on 16 vCPUs (AMD EPYC, Intel Xeon).", "HSE06 single point, 2 runs (172 atoms): 1,101 to 1,253 s each on 16 vCPUs (AMD EPYC, Intel Xeon)."]}